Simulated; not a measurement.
{"formula": "Cr4AlC2P", "space_group": "P-6m2", "property": "magnetic moments under pressure", "method": {"name": "r²SCAN, from cells of slightly less and more volume with the shape and atoms relaxed, at 0 K", "program": "dft", "known_error": "In our tests of r²SCAN on three strongly magnetic metals, the net moment's fall with pressure was within 12% of the measured one in two of them, but three times too small in YFe₂, and in 29 crystals whose d ln m/d ln V was 1 or more, another meta-GGA found no magnetic order in half, and typically differed by a factor of two in the rest."}, "notes": ["r²SCAN can give V, Cr or Mn moments that are too large, or that the real metal lacks, and may then make it far too soft. In one test, on ten metals in which a third or more of the atoms were of those elements and had at least 1 μB, three bulk moduli were 24 to 43% below the measured ones, and the rest within 18%.", "The remaining notes are on the crystal's structure and ground state.", "r²SCAN puts the magnetic metals Cr, Fe and Co too low in energy beside many of their compounds, so one that has been made can seem unstable, most of all where that element is among its competing phases.", "r²SCAN can give a metal moments that are too large, or that the real one lacks, and can choose the wrong order."], "caution": "The crystal's structure or ground state is in some doubt; see the notes after the results.", "values": {"log_moment_slope_with_log_volume": 2.45, "hydrostatic_bulk_modulus_GPa": 144}, "structure": {"cell": {"a": 2.934, "c": 11.969}, "sites": [["Cr", "2g", 0, 0, 0.3593], ["Cr", "2h", "1/3", "2/3", 0.1754], ["Al", "1a", 0, 0, 0], ["C", "2i", "2/3", "1/3", 0.2626], ["P", "1d", "1/3", "2/3", 0.5]], "relaxed_in": "r²SCAN", "starting_structure": "a calculated one from the Open Quantum Materials Database"}, "ground_state": {"method": "r²SCAN", "program": "dft", "energy_above_hull_meV_per_atom": 61, "magnetic_order": "antiferromagnetic"}, "notes_on_the_results": {"notes": ["With 2% less and more volume (steps of 0.02 in ln V), and the shape and atoms relaxed, in the same magnetic order, the pressure changes by +3.02 and −2.74 GPa, which is a bulk modulus of 144 GPa. Each 1% of volume changes a by 0.36% and c by 0.27%.", "The integral of the spin density's size, which is 1.05 μB per atom, changes by −5.00% when squeezed and by +4.82% when stretched, so d ln m/d ln V is 2.45.", "The remaining notes are on the crystal's structure and ground state.", "In its magnetic order, a distortion strains the crystal by up to 0.5% and shifts atoms by up to 0.03 Å, which is averaged out in the structure that is given."]}, "run_times": {"this_property": ["r²SCAN relaxation in a fixed cell, 6 runs (32 atoms, 252 k-points, spin-polarised): from 64 s to 3.2 min (both of those: 4 steps) on 16 vCPUs, summing to 12 min."]}}